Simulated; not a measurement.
{"material": "Cr(110) on TiO₂(101) (anatase structure)", "family": "metal films on oxides and halides", "design": {"metal": "Cr(110)", "substrate": "anatase(101)"}, "interface": "Cr(110) on TiO₂(101) (anatase structure)", "metal_structure": "bcc", "model": "A clean film on a clean face, at 0 K. It is strained to a common cell with at least six of its atoms to a layer, and never to a smaller one or a multiple of that, even where the two lattices match, so it usually meets the face at many different sites. The work of adhesion is the work to part them, or twice the metal's surface energy if that is less. The contact angle follows from it by the Young–Dupré equation.", "method": "r²SCAN+rVV10 with PAW at 450 eV, in our DFT code. The learned potential PET-MAD searched for the face's reconstruction and the film's placing, and DFT relaxed the lowest that it found, with the ceramic's lower half held and the film's outer layers rigid. There is no dipole correction. Each material's crystal and surface energy, and an insulator's band edges, were calculated once beforehand, and aren't among this design's timed runs.", "check_against_measurements": {"summary": "The work of adhesion was compared with published wetting, mostly read at second hand (Harding 1970, Ogino 1973, Li 1992, Gladkikh 2015, and others). Nearly all is of liquid drops, whose works were divided by 0.78, the median ratio of the liquids' measured tensions to the calculated surface energies. On 46 pairs, changes were 0.73 J/m² off, against 0.84 for predicting none, but changes of substrate alone were no better than predicting none, and Fe, Co and Ni on silica came out about 1 J/m² too low. So the least change is supported only for a change of metal. A single contact angle, fitted to all pairs, does better, at 0.60. Pairs that reacted in the laboratory were left out, though some are allowed here, such as Ti on MgO. The angle was not scored, and the height and the barrier are unchecked. Three pairs that were found later, on Y₂O₃ and BaTiO₃, were missed by 0.4 to 0.6 J/m², and leave those figures nearly as they are. Only 16 of the listed crystals were compared, so the rest are unchecked, as are films of Sb, Bi and compounds.", "properties": {"work of adhesion": {"bar": "missed, with an error in a change of 0.73 J/m² where at most 0.45 was allowed, and 73% of signs right where 80% were needed", "least_change_taken_as_resolved": "0.8 J/m²"}}, "failed": {"a work of adhesion's change between two substrates": "an error in a change of 0.68 J/m², against a bar of 0.45 and 0.60 for predicting no change"}}, "known_limit": "The work to part is the strained film's, while the metal's surface energy is the unstrained one. The contact angle, the cap on the work of adhesion and any interface energy therefore mix the two, and may be biased where the strain changes the film's area by over 5%, as it does in this cell. The size of that bias wasn't calculated.", "warnings": ["A barrier below about 1 eV may be no barrier at all, since r²SCAN's Fermi level stops near its own conduction edge, which lies up to 0.8 eV below HSE06's.", "This method makes chromium far too magnetic, with 2.4 to 2.8 μB inside test films and a lattice constant of 2.945 Å in our DFT code, and 2.7 μB and 2.950 Å for the crystal in VASP, against a measured 0.62 μB and 2.884 Å (as quoted by Harris-Lee et al. 2021, arXiv:2103.02532). Held nonmagnetic, in cells of other strains, its surface energy was a quarter higher, and its work to part about 0.1 J/m² higher on three oxides and 1.0 higher on one nitride. So its values needn't be real chromium's.", "The pair was screened for reactions by a potential with no spin, which can miss this metal's.", "There is no Hubbard U, and no spin unless the metal is a magnet, so electrons that pass to the oxide's cations are poorly described."], "work_of_adhesion_J_per_m2": 1.75, "work_to_part_J_per_m2": 1.75, "work_to_part_before_sides_relax_J_per_m2": 2.87, "work_to_part_by_PET_MAD_J_per_m2": 1.92, "contact_angle_degrees": 116, "metal_surface_energy_J_per_m2": 3.13, "ceramic_surface_energy_mean_of_both_faces_J_per_m2": 0.91, "first_layer_above_highest_ceramic_atom_angstrom": 1.51, "first_layer_to_nearest_ceramic_atom": {"Cr–O": {"least_angstrom": 1.93, "mean_angstrom": 2.16}, "Cr–Ti": {"least_angstrom": 2.66, "mean_angstrom": 3.0}}, "area_angstrom2": 77.4, "film_principal_strains": [0.0468, 0.0045], "angle_as_laid_between_film_shortest_in_plane_bond_and_face_shortest_repeat_degrees": 18.7, "k_mesh": [4, 3, 1], "electron_barrier_with_HSE06_edges_eV": 0.08, "ceramic_HSE06_gap_on_its_mesh_eV": 3.67, "barrier_range_over_the_middle_atoms_eV": 0.3, "barrier_definition": "The bulk's HSE06 conduction edge, lined up on the electrostatic potential at the slab's middle atoms, less the slab's r²SCAN+rVV10 Fermi level. The range is the span of those atoms' line-ups. That span is between single sites of a thin, relaxed slab, and isn't the mean's error. In 101 test designs the innermost atoms alone moved the mean by at most about 0.25 eV.", "bulk_HSE06_and_r2SCAN_edges_seconds_on_16_CPUs": 140, "structure_relaxed_by_PET_MAD": {"cell_angstrom": [[-2.611, -7.086, 0.0], [9.616, -3.543, 0.0], [0.0, 0.0, 27.701]], "elements": ["O", "O", "O", "O", "Ti", "Ti", "Ti", "Ti", "O", "O", "O", "O", "O", "O", "O", "O", "Ti", "Ti", "Ti", "Ti", "O", "O", "O", "O", "O", "O", "O", "O", "Ti", "Ti", "Ti", "Ti", "O", "O", "O", "O", "O", "O", "O", "O", "Ti", "Ti", "Ti", "Ti", "O", "O", "O", "O", "O", "O", "O", "O", "Ti", "Ti", "Ti", "Ti", "O", "O", "O", "O", "O", "O", "O", "O", "Ti", "Ti", "Ti", "Ti", "O", "O", "O", "O", "Cr", "Cr", "Cr", "Cr", "Cr", "Cr", "Cr", "Cr", "Cr", "Cr", "Cr", "Cr", "Cr", "Cr", "Cr", "Cr", "Cr", "Cr", "Cr", "Cr", "Cr", "Cr", "Cr", "Cr", "Cr", "Cr", "Cr", "Cr", "Cr", "Cr", "Cr", "Cr", "Cr", "Cr", "Cr", "Cr", "Cr", "Cr", "Cr", "Cr", "Cr", "Cr", "Cr", "Cr", "Cr", "Cr", "Cr", "Cr"], "positions_angstrom": [[2.854, -5.076, 5.5], [4.159, -1.533, 5.5], [8.315, -5.076, 5.5], [7.01, -8.618, 5.5], [1.344, -4.518, 6.312], [0.039, -8.061, 6.312], [6.805, -4.518, 6.312], [5.5, -8.061, 6.312], [0.202, -6.11, 6.119], [1.507, -2.567, 6.119], [5.663, -6.11, 6.119], [4.357, -9.653, 6.119], [-0.496, -3.84, 6.902], [-1.802, -7.383, 6.902], [4.964, -3.84, 6.902], [3.659, -7.383, 6.902], [-1.495, -5.484, 6.95], [-0.19, -1.941, 6.95], [3.965, -5.484, 6.95], [2.66, -9.027, 6.95], [2.187, -4.829, 7.853], [0.882, -8.372, 7.853], [7.648, -4.829, 7.853], [6.343, -8.372, 7.853], [-1.166, -5.606, 8.957], [0.14, -2.063, 8.957], [4.295, -5.606, 8.957], [2.99, -9.149, 8.957], [2.61, -4.986, 9.723], [3.916, -1.443, 9.723], [8.071, -4.986, 9.723], [6.766, -8.528, 9.723], [1.61, -6.629, 9.87], [2.915, -3.086, 9.87], [7.07, -6.629, 9.87], [8.376, -3.086, 9.87], [0.855, -4.343, 10.433], [2.17, -0.788, 10.463], [6.332, -4.352, 10.493], [5.008, -7.879, 10.378], [-0.149, -5.97, 10.524], [1.147, -2.431, 10.496], [5.295, -5.985, 10.523], [6.615, -2.433, 10.495], [-1.88, -5.419, 11.349], [-0.548, -1.88, 11.337], [3.627, -5.286, 11.328], [2.326, -8.86, 11.311], [0.235, -6.016, 12.578], [1.554, -2.585, 12.471], [5.577, -6.305, 12.53], [4.436, -9.559, 12.482], [-1.481, -5.578, 13.186], [-0.14, -2.053, 13.223], [4.011, -5.498, 13.201], [2.821, -8.954, 13.167], [-1.236, -3.647, 13.339], [-2.576, -7.228, 13.308], [4.33, -3.506, 13.274], [2.871, -7.023, 13.293], [2.417, -4.816, 14.543], [1.05, -8.36, 14.518], [7.611, -4.92, 14.226], [6.676, -8.601, 14.558], [1.211, -6.414, 14.239], [2.682, -2.866, 13.966], [6.654, -6.589, 14.16], [7.955, -3.055, 14.151], [-0.698, -6.316, 15.022], [0.958, -2.512, 14.904], [5.017, -5.584, 14.896], [3.691, -9.208, 14.881], [2.265, -8.591, 16.256], [7.149, -10.043, 16.25], [4.823, -6.722, 16.424], [9.226, -14.087, 16.314], [9.458, -8.634, 16.449], [4.87, -12.102, 16.294], [2.112, -11.345, 16.411], [6.898, -12.978, 16.44], [4.631, -9.452, 16.536], [2.318, -5.814, 16.432], [9.657, -11.188, 16.319], [7.005, -7.706, 16.442], [3.366, -10.411, 18.168], [8.244, -12.097, 18.168], [5.881, -8.582, 18.274], [0.954, -12.093, 18.216], [10.704, -10.369, 18.189], [5.727, -13.894, 18.246], [1.005, -9.475, 18.158], [5.867, -11.198, 18.205], [3.449, -7.675, 18.201], [8.14, -14.779, 18.262], [8.286, -9.476, 18.203], [3.384, -12.987, 18.222], [2.244, -8.578, 20.119], [7.052, -10.349, 20.119], [4.717, -6.806, 20.119], [9.387, -13.892, 20.119], [9.525, -8.578, 20.119], [4.579, -12.121, 20.119], [2.175, -11.235, 20.119], [6.983, -13.006, 20.119], [4.648, -9.464, 20.119], [2.312, -5.921, 20.119], [9.456, -11.235, 20.119], [7.121, -7.692, 20.119], [3.411, -10.349, 22.201], [8.22, -12.121, 22.201], [5.884, -8.578, 22.201], [0.938, -12.121, 22.201], [10.692, -10.349, 22.201], [5.747, -13.892, 22.201], [1.007, -9.464, 22.201], [5.815, -11.235, 22.201], [3.48, -7.692, 22.201], [8.151, -14.778, 22.201], [8.288, -9.464, 22.201], [3.342, -13.006, 22.201]]}, "structure_relaxed_by_DFT": {"cell_angstrom": [[-2.611, -7.086, 0.0], [9.616, -3.543, 0.0], [0.0, 0.0, 27.701]], "elements": ["O", "O", "O", "O", "Ti", "Ti", "Ti", "Ti", "O", "O", "O", "O", "O", "O", "O", "O", "Ti", "Ti", "Ti", "Ti", "O", "O", "O", "O", "O", "O", "O", "O", "Ti", "Ti", "Ti", "Ti", "O", "O", "O", "O", "O", "O", "O", "O", "Ti", "Ti", "Ti", "Ti", "O", "O", "O", "O", "O", "O", "O", "O", "Ti", "Ti", "Ti", "Ti", "O", "O", "O", "O", "O", "O", "O", "O", "Ti", "Ti", "Ti", "Ti", "O", "O", "O", "O", "Cr", "Cr", "Cr", "Cr", "Cr", "Cr", "Cr", "Cr", "Cr", "Cr", "Cr", "Cr", "Cr", "Cr", "Cr", "Cr", "Cr", "Cr", "Cr", "Cr", "Cr", "Cr", "Cr", "Cr", "Cr", "Cr", "Cr", "Cr", "Cr", "Cr", "Cr", "Cr", "Cr", "Cr", "Cr", "Cr", "Cr", "Cr", "Cr", "Cr", "Cr", "Cr", "Cr", "Cr", "Cr", "Cr", "Cr", "Cr"], "positions_angstrom": [[2.854, -5.076, 5.5], [4.159, -1.533, 5.5], [8.315, -5.076, 5.5], [7.01, -8.618, 5.5], [1.344, -4.518, 6.312], [0.039, -8.061, 6.312], [6.805, -4.518, 6.312], [5.5, -8.061, 6.312], [0.202, -6.11, 6.119], [1.507, -2.567, 6.119], [5.663, -6.11, 6.119], [4.357, -9.653, 6.119], [-0.496, -3.84, 6.902], [-1.802, -7.383, 6.902], [4.964, -3.84, 6.902], [3.659, -7.383, 6.902], [-1.495, -5.484, 6.95], [-0.19, -1.941, 6.95], [3.965, -5.484, 6.95], [2.66, -9.027, 6.95], [2.187, -4.829, 7.853], [0.882, -8.372, 7.853], [7.648, -4.829, 7.853], [6.343, -8.372, 7.853], [-1.166, -5.606, 8.957], [0.14, -2.063, 8.957], [4.295, -5.606, 8.957], [2.99, -9.149, 8.957], [2.61, -4.986, 9.723], [3.916, -1.443, 9.723], [8.071, -4.986, 9.723], [6.766, -8.528, 9.723], [1.61, -6.629, 9.87], [2.915, -3.086, 9.87], [7.07, -6.629, 9.87], [8.376, -3.086, 9.87], [0.85, -4.336, 10.413], [2.165, -0.794, 10.456], [6.326, -4.35, 10.472], [5.007, -7.881, 10.408], [-0.152, -5.97, 10.507], [1.147, -2.428, 10.501], [5.307, -5.987, 10.493], [6.617, -2.438, 10.498], [-1.863, -5.354, 11.37], [-0.524, -1.793, 11.367], [3.629, -5.32, 11.322], [2.329, -8.901, 11.311], [0.251, -6.048, 12.466], [1.552, -2.636, 12.464], [5.666, -6.25, 12.499], [4.464, -9.631, 12.49], [-1.42, -5.455, 13.233], [-0.026, -1.975, 13.241], [4.046, -5.546, 13.182], [2.796, -9.062, 13.181], [-1.124, -3.534, 13.441], [-2.459, -7.14, 13.479], [4.346, -3.608, 13.28], [3.018, -7.138, 13.268], [2.329, -4.957, 14.279], [0.996, -8.426, 14.034], [7.617, -4.791, 14.298], [6.598, -8.389, 14.355], [1.272, -6.562, 13.946], [2.664, -3.022, 13.944], [6.688, -6.443, 14.07], [8.046, -2.936, 14.086], [-0.377, -5.996, 14.909], [1.092, -2.437, 14.98], [5.003, -5.522, 14.886], [3.669, -9.192, 14.899], [2.229, -8.295, 16.365], [6.92, -10.172, 16.662], [4.811, -6.598, 16.482], [9.298, -13.616, 16.579], [9.395, -8.33, 16.522], [4.665, -11.976, 16.4], [2.08, -11.05, 16.397], [6.974, -12.706, 16.536], [4.578, -9.322, 16.595], [2.327, -5.613, 16.392], [9.448, -10.914, 16.42], [6.996, -7.61, 16.48], [3.362, -10.151, 18.528], [8.19, -11.89, 18.586], [5.817, -8.354, 18.596], [0.908, -11.884, 18.527], [10.671, -10.125, 18.515], [5.698, -13.677, 18.559], [0.98, -9.22, 18.508], [5.759, -11.036, 18.6], [3.43, -7.457, 18.52], [8.104, -14.548, 18.566], [8.252, -9.246, 18.583], [3.32, -12.803, 18.535], [2.202, -8.355, 20.627], [7.011, -10.126, 20.627], [4.675, -6.583, 20.627], [9.346, -13.669, 20.627], [9.484, -8.355, 20.627], [4.538, -11.898, 20.627], [2.134, -11.012, 20.627], [6.942, -12.783, 20.627], [4.607, -9.24, 20.627], [2.271, -5.698, 20.627], [9.415, -11.012, 20.627], [7.08, -7.469, 20.627], [3.37, -10.126, 22.709], [8.178, -11.898, 22.709], [5.843, -8.355, 22.709], [0.897, -11.898, 22.709], [10.651, -10.126, 22.709], [5.705, -13.669, 22.709], [0.966, -9.24, 22.71], [5.774, -11.012, 22.71], [3.439, -7.469, 22.71], [8.11, -14.555, 22.71], [8.247, -9.24, 22.71], [3.301, -12.783, 22.71]]}, "run_times": ["search of a film's placings with PET-MAD (120 atoms): 127 s on 16 vCPUs (AMD EPYC).", "r²SCAN+rVV10 relaxation of a slab in our DFT code (120 atoms): 3,024 s on 60 vCPUs (AMD EPYC).", "r²SCAN+rVV10 relaxation of a slab in our DFT code, 5 runs (48 to 72 atoms): 37 to 542 s each on 16 vCPUs (AMD EPYC).", "r²SCAN+rVV10 levels of a slab in our DFT code (120 atoms): 104 s on 60 vCPUs (AMD EPYC)."]}